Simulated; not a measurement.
{"formula": "Ca2MnTe3", "space_group": "Cmcm", "property": "relaxed structure and formation energy", "method": {"name": "r²SCAN+rVV10", "program": "dft"}, "notes": ["A learned potential took the relaxation's first steps, and DFT finished it. No distortion of lower symmetry was looked for, except any that an order of spins or orbitals brings, so the crystal may be unstable against one.", "The values with spin–orbit coupling rest on a further run, with no atom moved and the spins started along c. All the others leave it out.", "The hull is built from a list of measured and predicted phases of these elements, in the same method. Most of those were relaxed by a learned potential and then loosely by DFT, which in a few left the potential's cell as it was.", "In our tests the cohesive energies of 22 transition metals missed by 0.4 eV per atom on average, and a compound carries its elements' errors in proportion.", "A label such as Ca1 counts that element's sites, in the structure's order.", "The formation energy is relative to fcc Ca, antiferromagnetic δ-Mn (lower in r²SCAN+rVV10 than its usual form) and trigonal Te.", "Its gap is called direct or indirect in the zone of the magnetic cell, which is twice as large as the crystal's primitive cell and folds its bands.", "Without a U, the gap in r²SCAN+rVV10 of a compound with moments on an open d shell can be several times too narrow.", "With spin–orbit coupling a gap in r²SCAN+rVV10 is usually too narrow, so it needn't be nearer the real one than the gap without.", "r²SCAN+rVV10 can choose the wrong magnetic order, or give one to a crystal that really has none."], "caution": "Some of these results are doubtful; see the notes after them.", "structure": {"cell": {"a": 4.328, "b": 14.289, "c": 11.849}, "sites": [["Ca", "4a", 0, 0, 0], ["Ca", "4c", 0, 0.2351, 0.25], ["Mn", "4c", 0, 0.5241, 0.25], ["Te", "4c", 0, 0.9079, 0.25], ["Te", "8f", 0, 0.3545, 0.5767]], "relaxed_in": "r²SCAN+rVV10", "before_relaxation": {"source": "a calculated one from the Open Quantum Materials Database", "space_group": "Cmcm", "cell": {"a": 4.363, "b": 14.367, "c": 11.849}, "sites": [["Ca", "4a", 0, 0, 0], ["Ca", "4c", 0, 0.2362, 0.25], ["Mn", "4c", 0, 0.5263, 0.25], ["Te", "4c", 0, 0.9088, 0.25], ["Te", "8f", 0, 0.3532, 0.5761]]}}, "values": {"formation_energy_eV_per_atom": -1.391, "energy_above_hull_meV_per_atom": 83, "cohesive_energy_eV_per_atom": 3.96, "band_gap_eV": 1.62, "gap_is_direct": false, "least_direct_gap_eV": 1.78, "density_g_per_cm3": 4.69, "volume_Å3_per_atom": 30.53, "magnetic_order": "antiferromagnetic", "kind_of_order_is_decided_in_this_method": true, "net_moment_μB_per_formula_unit": 0.0, "formation_energy_with_spin_orbit_eV_per_atom": -1.382, "band_gap_with_spin_orbit_eV": 1.46, "dimensions_of_bonding": 3, "is_polar": false, "nearest_neighbours_Å": {"Mn–Te": 2.69, "Ca–Te": 3.14}, "neighbours": {"Ca1": "6 Te (4 at 3.14 and 2 at 3.24 Å) [CaTe₆ octahedron]", "Ca2": "6 Te (4 at 3.25 and 2 at 3.28 Å) [CaTe₆ trigonal prism]", "Mn": "4 Te (2 at 2.69 and 2 at 2.73 Å) [MnTe₄ tetrahedron, angles 100 to 113°]", "Te1": "2 Mn at 2.73 Å (105° apart) and 4 Ca (2 at 3.24 and 2 at 3.28 Å)", "Te2": "1 Mn at 2.69 Å and 4 Ca (2 at 3.14 and 2 at 3.25 Å)"}, "shortest_distances_of_other_pairs_Å": {"Ca–Mn": 3.68}, "lowest_mixture_of_other_formulas": [{"formula": "CaTe", "space_group": "Fm-3m", "share_of_atoms": 0.667, "formation_energy_eV_per_atom": -1.927, "structure_is_from": "the Materials Project"}, {"formula": "MnTe", "space_group": "P4/nmm", "share_of_atoms": 0.333, "formation_energy_eV_per_atom": -0.568, "structure_is_from": "our own calculations"}], "energy_above_that_mixture_meV_per_atom": 83}, "notes_on_the_results": {"notes": ["Through its 6 Te, Ca1 shares edges with 4 Ca and 4 Mn, and corners with 10 Ca (Ca–Te–Ca 108 to 155°). Through its 6 Te, Ca2 shares faces with 2 Ca, edges with 2 Ca and 3 Mn, and corners with 8 Ca (Ca–Te–Ca 108 to 155°) and 2 Mn. Through its 4 Te, Mn shares edges with 7 Ca, and corners with 2 Ca and 2 Mn (Mn–Te–Mn 105°).", "The MnTe in the mixture lies 12 meV per atom below its usual form, which is in space group P6_3/mmc (COD 1537607).", "Another structure of this formula, one built by analogy with a form of Ba₂MnTe₃, in space group Pnma, lies 23 meV per atom above the crystal.", "Its band edges weren't searched for again with spin–orbit coupling, so its gap with that may be too wide."], "on_the_method": {"known_error": "On compounds with a large volume per atom in our tests, it missed measured formation enthalpies by 0.06 eV per atom and volumes by 1.7% on average. Its competing phases and elements may have used any of our builds. Put on one zero, their energies agreed within 0.13 meV per atom in nine of ten, but about one magnetic run in fifty ended in another state."}}, "run_times": {"relaxation_and_ground_state": ["The learned potential PET-OMat, first guess at the structure, which DFT may not use (12 atoms): 9 s on 4 vCPUs (AMD EPYC).", "r²SCAN+rVV10 single point, 7 runs (spin-polarised): from 17 s (12 atoms, 24 k-points) to 29 s (24 atoms, 12 k-points, light settings) on 4 vCPUs (AMD EPYC), summing to 2.5 min.", "r²SCAN+rVV10 single point, 7 runs (spin-polarised): from 10 s (24 atoms, 12 k-points, light settings) to 30 s (24 atoms, 60 k-points) on 16 vCPUs (AMD EPYC), summing to 1.9 min.", "r²SCAN+rVV10 relaxation, 2 runs (spin-polarised, 5 steps): 17 s (12 atoms, 81 k-points) and 20 s (24 atoms, 12 k-points) on 16 vCPUs (AMD EPYC).", "r²SCAN+rVV10 single point with band energies, 5 runs (24 atoms, spin-polarised): from 20 s (8 k-points, bands at 13 k-points) to 2.5 min (60 k-points, bands at 29 k-points) on 16 vCPUs, summing to 6.3 min.", "r²SCAN+rVV10+SOC single point with band energies (24 atoms, 8 k-points, bands at 13 k-points): 64 s on 16 vCPUs (AMD EPYC).", "Together these used 2.8 vCPU-hours."]}}